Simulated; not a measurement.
{"property": "how strain changes a hop's barrier", "host": "diamond", "formula": "C", "defect": "In on a site of C paired with a vacancy of C", "symbol": "In_C–v_C", "method": "Plane-wave PAW DFT, in a supercell of 256 sites with one k-point away from Γ, Gaussian smearing of 0.01 eV and no symmetry, at 0 K and without vibrations, dispersion or spin–orbit coupling. The starts are the lowest form and the highest saddle of the lowest path for long-range travel that a search with elastic bands had found in r²SCAN, without strain and with an older build. That path keeps the vacancy within 3.0 Å of the guest. r²SCAN relaxed the atoms to 0.005 eV/Å without strain, and to 0.01 at each strain of the series. The saddle, to twice those forces, came from a minimum-mode search that tested its curvature and order once but not its ends, and was mostly followed by relaxations across that mode and our own Newton steps along it. HSE06, PBEsol and DD-r²SCAN each moved the atoms again, without strain. Each method has its own lattice and elastic constants, and its cutoff's middle is 450 eV in r²SCAN, 390 eV in HSE06, 390 eV in PBEsol and 450 eV in DD-r²SCAN. DD-r²SCAN is a dielectric-dependent global hybrid on r²SCAN, whose 17.3% of exact exchange is the inverse of r²SCAN's optical permittivity. Each relaxed cell was searched for lower electronic states. A strained one starts from the unstrained structure and magnetic order, so another form may come lower under strain. Dipoles come from the stress less the perfect supercell's, averaged over the defect's own symmetry. Charged formation energies have Kumagai and Oba's correction, with r²SCAN's static permittivity and its slope in the strain. Their dipoles take the band edge's own slope, in place of the program's estimated offset. A barrier is a plain difference of energies.", "known_error": "This kind missed its check against measurements. The main methods missed five measured migration volumes, all small, by 93% of their mean size on average. Only one was in a host with a gap, germanium, where r²SCAN has the right sign but over twice the size. No saddle's anisotropy was checked. A migration volume can depend on the supercell's size, mostly in oxides and Ge. In r²SCAN a larger supercell changed 13 of 77 migration volumes by over 10% and 0.5 Å³, with a median of 19% among those. Ten of them were among the 32 in oxides, and two among the five in Ge.", "definitions": "Strain and stress are positive in tension. The conventional cell's a lies along x and its b in the plane of x and y, and tensors are listed as xx, yy, zz, yz, xz and xy. The elastic dipole is minus the formation energy's slope in the strain, with the atoms' chemical potentials fixed. The relaxation volume is that energy's slope in the pressure, where 1 Å³ is 6.24 meV/GPa. It's the crystal's change of volume at a fixed number of sites. An atom's listed neighbours are only its nearest, and may leave out bonds that are over about a tenth longer. So these volumes and the series leave out the new site that a vacancy's atom may take elsewhere, which its formation volume and enthalpy would include. A charged defect's values depend on where its electrons go, and have the Fermi level tied to the valence band's top unless they name the conduction band. Where a strain splits either edge, dipoles and slopes take its mean. The barrier is the saddle's energy over the lowest form's, which needn't lie beside it, and leaves out the defect's formation. The migration dipole is the saddle's less the mean over the lowest form's orientations, and a positive migration volume means that pressure raises the barrier. Under biaxial strain the crystal is a film on the named plane with a free face, and under uniaxial stress a bar along the named direction with free sides, both by linear elasticity. Slopes are for the printed orientation under each equivalent plane or direction. The series takes at each sign the one that lowers the energy most, as if the defect could turn, and does so for the form and the saddle separately, so it gives the easiest copy of this hop, which needn't be enough for long-range travel. The barrier's slopes hold only while a strain splits the lowest form's orientations by less than kT.", "notes": ["This charge needn't be the stable one at a given Fermi level.", "The series changes the barrier by more than the margin at which the search met another saddle on this path. No such rival was strained, so at the larger strains this needn't be the barrier to travel.", "PBEsol has no value for the saddle, since its spin was shared out differently.", "In r²SCAN the search for lower electronic states lowered the saddle by 0.13 eV, and the values are for that lower state."], "host_crystal": {"space_group": "Fd-3m", "a_b_c_Å": {"r²SCAN": [3.56, 3.56, 3.56], "HSE06": [3.545, 3.545, 3.545], "PBEsol": [3.554, 3.554, 3.554], "DD-r²SCAN": [3.546, 3.546, 3.546]}, "volume_per_atom_Å3": {"r²SCAN": 5.64, "HSE06": 5.57, "PBEsol": 5.61, "DD-r²SCAN": 5.57}, "bulk_modulus_GPa": {"r²SCAN": 451, "HSE06": 471, "PBEsol": 451, "DD-r²SCAN": 471}, "elastic_constants_in_r²SCAN_GPa": {"C11": 1113, "C12": 120, "C44": 588}, "band_gap_eV": {"r²SCAN": 4.36, "HSE06": 5.33, "PBEsol": 4.03, "DD-r²SCAN": 5.62}, "gap_under_pressure_meV_per_GPa": {"r²SCAN": 5.1, "HSE06": 5.3, "PBEsol": 5.0, "DD-r²SCAN": 5.4}}, "lowest_form": {"charge": 1, "net_spin_μB": 0, "structure_in_r²SCAN": {"point_group_within_0.04_Å": "-3m", "in_words": "One In lies between the sites, with 6 C at 2.09 Å. A site of C, which in the perfect crystal has 4 neighbours at a mean 1.54 Å, is empty, with 3 C at 1.72 Å from its middle. A second has the same distances.", "nearest_atoms_Å": ["In 0.00 0.00 0.00", "C 0.57 -1.42 -1.42", "C 1.42 1.42 -0.57", "C -1.42 0.57 -1.42", "C 1.42 -0.57 1.42", "C -0.57 1.42 1.42", "C -1.42 -1.42 0.57"]}, "Bader_charges_and_volumes_in_r²SCAN": "In +1.34 e and 10.2 Å³", "elastic_dipole_eV": {"r²SCAN": [26.2, 26.2, 26.2, -11.7, -11.7, -11.7], "HSE06": [26.4, 26.4, 26.4, -11.9, -11.9, -11.9], "PBEsol": [25.2, 25.2, 25.2, -11.1, -11.1, -11.1], "DD-r²SCAN": [26.6, 26.6, 26.6, -12.1, -12.1, -12.1]}, "relaxation_volume_Å3": {"r²SCAN": 9.3, "HSE06": 9.0, "PBEsol": 9.0, "DD-r²SCAN": 9.1}, "relaxation_volume_with_the_Fermi_level_at_the_conduction_band_Å3": {"r²SCAN": 10.1, "HSE06": 9.9, "PBEsol": 9.8, "DD-r²SCAN": 9.9}}, "saddle": {"charge": 1, "net_spin_μB": 0, "structure_in_r²SCAN": {"point_group_within_0.04_Å": "1", "in_words": "One In lies between the sites, with 6 C at 2.03 to 2.23 Å. One C lies between the sites, with 3 C at 1.42 to 1.54 Å and 1 In at 2.03 Å. One C has 4 C at 1.40 to 1.54 Å, and lies 0.51 Å from a site of C, which in the perfect crystal has 4 neighbours at a mean 1.54 Å. A site of C, which in the perfect crystal has 4 neighbours at a mean 1.54 Å, is empty, with 2 C at 1.69 to 1.70 Å from its middle. A site of C, which in the perfect crystal has 4 neighbours at a mean 1.54 Å, is empty, with 3 C at 1.65 to 1.83 Å from its middle. A site of C, which in the perfect crystal has 4 neighbours at a mean 1.54 Å, is empty, with 3 C at 1.68 to 1.88 Å from its middle. The host's other largest moves are C by 0.35 Å. The largest moments, in μB, are -0.48 on C, 0.26 on C and 0.14 on C.", "nearest_atoms_Å": ["C -0.35 -1.01 -0.33", "C -0.99 -1.43 1.00", "In 0.66 0.70 0.13", "C -1.65 -2.51 1.61", "C -0.02 -0.70 1.74", "C -1.73 -0.74 -0.08", "C 0.33 -2.35 -0.50", "C -1.61 1.24 -2.12", "C 2.07 1.27 1.59", "C -0.74 2.14 0.73", "C 1.22 2.13 -1.26", "C 0.36 -0.73 -2.16", "C 2.15 -0.72 -0.46"]}, "Bader_charges_and_volumes_in_r²SCAN": "In +1.34 e and 10.8 Å³; C -0.27 e and 6.0 Å³; C -0.09 e and 5.3 Å³", "elastic_dipole_eV": {"r²SCAN": [48.8, 38.6, 53.8, 13.8, -35.2, 7.3], "HSE06": [49.3, 40.4, 53.2, 13.3, -35.1, 7.8], "DD-r²SCAN": [50.4, 40.7, 53.7, 13.6, -35.8, 7.7]}, "relaxation_volume_Å3": {"r²SCAN": 16.7, "HSE06": 16.2, "DD-r²SCAN": 16.4}, "relaxation_volume_with_the_Fermi_level_at_the_conduction_band_Å3": {"r²SCAN": 17.5, "HSE06": 17.1, "DD-r²SCAN": 17.3}}, "hop": {"largest_moves_between_its_ends": "C by (0.5, -1.4, 1.4) Å", "barrier_eV": {"r²SCAN": 11.01, "HSE06": 11.28, "DD-r²SCAN": 11.3}, "migration_dipole_eV": {"r²SCAN": [22.6, 12.4, 27.6, 13.8, -35.2, 7.3], "HSE06": [22.9, 14.0, 26.7, 13.3, -35.1, 7.8], "DD-r²SCAN": [23.8, 14.1, 27.0, 13.6, -35.8, 7.7]}, "migration_volume_Å3": {"r²SCAN": 7.4, "HSE06": 7.2, "DD-r²SCAN": 7.4}, "slopes_of_the_barrier": {"meV_per_%_of_biaxial_strain": {"(0 0 1)": {"r²SCAN": -291, "HSE06": -304, "DD-r²SCAN": -318}, "(0 1 0)": {"r²SCAN": -476, "HSE06": -462, "DD-r²SCAN": -477}, "(1 0 0)": {"r²SCAN": -351, "HSE06": -352, "DD-r²SCAN": -358}}, "meV_per_%_of_strain_under_uniaxial_stress": {"[1 1 0]": {"r²SCAN": -217, "HSE06": -230, "DD-r²SCAN": -236}, "[1 -1 0]": {"r²SCAN": -70, "HSE06": -71, "DD-r²SCAN": -79}, "[1 0 -1]": {"r²SCAN": -591, "HSE06": -583, "DD-r²SCAN": -598}, "[0 1 1]": {"r²SCAN": -313, "HSE06": -309, "DD-r²SCAN": -315}, "[1 0 1]": {"r²SCAN": 122, "HSE06": 126, "DD-r²SCAN": 126}, "[0 1 -1]": {"r²SCAN": -34, "HSE06": -40, "DD-r²SCAN": -40}}}, "classical_rates_with_an_assumed_prefactor_of_1e13_per_s": {"at_400_°C": {"log10_of_hops_per_s": {"r²SCAN": -69.4, "HSE06": -71.5, "DD-r²SCAN": -71.6}, "factor_at_1_GPa_of_pressure": {"r²SCAN": 0.45, "HSE06": 0.46, "DD-r²SCAN": 0.45}, "range_of_the_methods_in_decades": 2.2}, "at_1000_°C": {"log10_of_hops_per_s": {"r²SCAN": -30.6, "HSE06": -31.7, "DD-r²SCAN": -31.7}, "factor_at_1_GPa_of_pressure": {"r²SCAN": 0.66, "HSE06": 0.66, "DD-r²SCAN": 0.66}, "range_of_the_methods_in_decades": 1.1}}}, "agreement_of_the_methods": "Each of the defect's volumes and slopes has 3 to 4 methods. Of the 14 that aren't close to zero, they agree on every sign, and their range is a median 3% of the largest size.", "series_in_r²SCAN": {"hydrostatic_pressure": {"volume_change_%": [-1.5, 0.0, 1.5], "pressure_GPa": [6.97, 0.0, -6.56], "lowest_form": {"mean_distance_from_In_to_its_6_nearest_C_Å": [2.081, 2.093, 2.104], "mean_distance_from_an_empty_site_of_C_to_its_neighbours_less_any_that_has_left_its_site_Å": [1.708, 1.718, 1.728]}, "saddle": {"mean_distance_from_In_to_its_6_nearest_C_Å": [2.104, 2.115, 2.127], "mean_distance_from_an_empty_site_of_C_to_its_neighbours_less_any_that_has_left_its_site_Å": [1.73, 1.743, 1.755]}, "barrier_eV": [11.322, 11.009, 10.696]}, "biaxial_strain_on_(0 0 1)_unless_another_is_named": {"strain_%": [-2.0, -1.0, 0.0, 1.0, 2.0], "stress_GPa": [-26.07, -12.54, 0.0, 11.62, 22.38], "volume_change_per_unit_strain": 1.78, "lowest_form": {"mean_distance_from_In_to_its_6_nearest_C_Å": [2.065, 2.079, 2.093, 2.107, 2.121], "mean_distance_from_an_empty_site_of_C_to_its_neighbours_less_any_that_has_left_its_site_Å": [1.694, 1.706, 1.718, 1.73, 1.743]}, "saddle": {"plane": ["(0 0 1)", "(0 0 1)", null, "(0 1 0)", "(0 1 0)"], "mean_distance_from_In_to_its_6_nearest_C_Å": [2.084, 2.1, 2.115, 2.125, 2.135], "mean_distance_from_an_empty_site_of_C_to_its_neighbours_less_any_that_has_left_its_site_Å": [1.711, 1.727, 1.743, 1.757, 1.771]}, "barrier_eV": [11.537, 11.287, 11.009, 10.526, 10.031]}, "uniaxial_stress_along_[1 1 0]_unless_another_is_named": {"strain_%": [-1.0, 0.0, 1.0], "stress_GPa": [-12.3, 0.0, 11.54], "volume_change_per_unit_strain": 0.88, "lowest_form": {"direction": ["[1 1 0]", null, "[1 -1 0]"], "mean_distance_from_In_to_its_6_nearest_C_Å": [2.085, 2.093, 2.099], "mean_distance_from_an_empty_site_of_C_to_its_neighbours_less_any_that_has_left_its_site_Å": [1.715, 1.718, 1.727]}, "saddle": {"direction": ["[1 0 1]", null, "[1 0 -1]"], "mean_distance_from_In_to_its_6_nearest_C_Å": [2.112, 2.115, 2.122], "mean_distance_from_an_empty_site_of_C_to_its_neighbours_less_any_that_has_left_its_site_Å": [1.74, 1.743, 1.754]}, "barrier_eV": [10.997, 11.009, 10.538]}}, "run_times": ["r²SCAN relaxation and search for lower states of the perfect supercell, in the DFT code (256 atoms): 114 s on 8 vCPUs (AMD EPYC).", "r²SCAN relaxation and search for lower states, in the DFT code (255 atoms): 658 s on 8 vCPUs (Intel Xeon).", "r²SCAN relaxations and searches for lower states under strain of the perfect supercell, in the DFT code, 7 runs (256 atoms): 117 to 241 s each on 8 vCPUs (AMD EPYC).", "r²SCAN relaxations and searches for lower states under strain, in the DFT code (255 atoms): 2,867 s on 8 vCPUs (Intel Xeon).", "r²SCAN saddle search and search for lower states, in the DFT code (255 atoms): 9,428 s on 8 vCPUs (Intel Xeon).", "r²SCAN saddle searches and searches for lower states under strain, in the DFT code (255 atoms): 1,676 s on 8 vCPUs (AMD EPYC).", "HSE06 relaxation and search for lower states of the perfect supercell, in the DFT code (256 atoms): 571 s on 8 vCPUs (AMD EPYC).", "HSE06 relaxation and search for lower states, in the DFT code (255 atoms): 33 s on one H100.", "HSE06 saddle search and search for lower states, in the DFT code (255 atoms): 120 s on one H100.", "PBEsol relaxation and search for lower states of the perfect supercell, in the DFT code (256 atoms): 39 s on 8 vCPUs (AMD EPYC).", "PBEsol relaxation and search for lower states, in the DFT code (255 atoms): 136 s on 8 vCPUs (Intel Xeon).", "PBEsol saddle search and search for lower states, in the DFT code (255 atoms): 693 s on 8 vCPUs (Intel Xeon).", "DD-r²SCAN relaxation and search for lower states of the perfect supercell, in the DFT code (256 atoms): 37 s on one H200.", "DD-r²SCAN relaxation and search for lower states, in the DFT code (255 atoms): 48 s on one H100.", "DD-r²SCAN saddle search and search for lower states, in the DFT code (255 atoms): 285 s on one H100."]}